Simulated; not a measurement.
{"formula": "SrCo3(CO3)4", "space_group": "R3", "property": "piezoelectric response", "method": {"name": "r²SCAN+U (U = 2.3 eV on Co), from the Berry phases and stresses of strained cells, the Born charges and the vibrations at Γ, at 0 K, with those charges from Berry phases, and with the electronic permittivity in HSE06, in its magnetic order and averaged over that order's domains", "program": "dft", "known_error": "In our tests of r²SCAN on three crystals like wurtzite, d₃₃ was 2 to 20% from the measured one, and a soft crystal's coefficients, or those whose electrons' and atoms' parts largely cancel, can be much further off; none of those tests was on a magnet."}, "notes": ["Perturbation theory here doesn't take r²SCAN with spin, so the electronic permittivity, on which k² and g rest in part, is HSE06's. In our tests HSE06's electronic permittivity was 5% below the measured one in MnO, and 7 to 25% below PBEsol+U's in four oxides.", "The coefficients are the independent ones of one structural domain, in Voigt's notation, with x along a and y in the plane of a and b. e is for a held strain, and d for a free crystal. Both change sign in the inverted crystal.", "The remaining notes are on the crystal's structure and ground state.", "In our tests on oxides, the gap in r²SCAN with a U missed measured ones by 0.5 eV on average, and was about as often too wide as too narrow.", "r²SCAN+U can choose the wrong magnetic order, or give one to a crystal that really has none.", "With a U, an order of the d orbitals can distort a crystal far more than it really does."], "caution": "Some of these results are doubtful; see the notes after them.", "values": {"largest_longitudinal_e_C_per_m2": null, "largest_longitudinal_d_pC_per_N": null, "largest_shear_d_pC_per_N": null, "size_of_hydrostatic_d_pC_per_N": null, "largest_longitudinal_g_mV_m_per_N": null, "largest_thickness_coupling_k2_percent": null, "largest_shear_thickness_coupling_k2_percent": null, "largest_clamped_film_e31f_C_per_m2": null, "largest_harvesting_figure_GPa": null, "e_C_per_m2": null, "d_pC_per_N": null}, "structure": {"cell": {"a": 9.615, "c": 7.966}, "sites": [["Sr", "3a", 0, 0, 0], ["Co", "9b", 0.0016, 0.5451, 0.0021], ["C", "3a", 0, 0, 0.5004], ["C", "9b", 0.0005, 0.4533, 0.502], ["O", "9b", 0.0017, 0.589, 0.5048], ["O", "9b", 0.0098, 0.21, 0.1881], ["O", "9b", 0.1329, 0.4552, 0.4801], ["O", "9b", 0.1359, 0.1321, 0.5001]], "relaxed_in": "r²SCAN+U (U = 2.3 eV on Co)", "starting_structure": "a calculated one from the Alexandria database"}, "ground_state": {"method": "r²SCAN+U", "program": "dft", "energy_above_hull_meV_per_atom": 34, "magnetic_order": "ferrimagnetic", "kind_of_order_is_decided_in_this_method": false}, "notes_on_the_results": {"notes": ["The numbers that follow are only as calculated, and are too unsure to count as results. A small error in the forces would change the coefficients e by more than a quarter, mostly through the vibration at 24 cm⁻¹. That vibration's kinetic energy is 49% O, 39% Sr and 10% Co.", "Piezoelectric stress coefficients, with x along a and y in the plane of a and b: e₁₁ = 0.45, e₁₄ = −0.20, e₁₅ = −0.01, e₂₂ = 0.05, e₃₁ = 0.48 and e₃₃ = −0.03 C/m². Strain coefficients, for a free crystal, as calculated but too unsure to count: d₁₁ = 9.5, d₁₄ = −17.9, d₁₅ = 0.4, d₂₂ = 0.7, d₃₁ = 2.2 and d₃₃ = −3.0 pC/N.", "Elastic constants, with the atoms free and no field: C₁₁ = 205, C₁₂ = 120, C₁₃ = 78.2, C₃₃ = 124, C₄₄ = 32.1, C₁₄ = 20.0 and C₁₅ = 0.4 GPa.", "The longitudinal e is largest in size along (x, y, z) = (−0.45, 0.85, 0.27), at +0.52 C/m². Of that, −0.21 comes from the electrons with the atoms held, and +0.73 from the atoms' shifts.", "A plate's most nearly longitudinal thickness vibration has a coupling k² of up to 1.6%, with the plate's normal along (x, y, z) = (−0.42, 0.88, 0.22). Along it, the stiffness against stretching is 196 GPa. A shear thickness vibration's k² is up to 7.2%, with the normal along (x, y, z) = (0.84, 0.47, 0.28). Its motion is along (x, y, z) = (−0.50, 0.86, 0.09), with an e of 0.47 C/m² in size and a stiffness at zero field of 31.0 GPa.", "In a film that its substrate holds in the plane, the transverse coefficient e₃₁,f, which is the charge on its faces for a stretch in the plane, is up to 0.84 C/m² in size, with the film's normal along (x, y, z) = (0.54, 0.73, 0.42). With that normal, e₃₁,f is +0.84 C/m² for a stretch along (x, y, z) = (0.72, −0.66, 0.22), against +0.10 for one across that. Of the +0.84, −0.36 comes from the electrons with the atoms held, and +1.20 from the atoms' shifts. The harvesting figure e₃₁,f²/ε is up to 8.3 GPa, with the normal along (x, y, z) = (0.54, 0.84, 0.07), where e₃₁,f is 0.81 C/m² in size.", "In size, the largest longitudinal d is 9.6 pC/N, along (x, y, z) = (−0.48, 0.88, 0.09). The largest voltage coefficient g of a plate with electrodes on its faces, which is d over the free crystal's permittivity, both along its normal, is 106 mV m/N, along (x, y, z) = (0.52, 0.85, −0.04). The largest shear coefficient of any cut is 22.6 pC/N in size, with the field along (x, y, z) = (0.82, 0.44, 0.38), and the shear in a plane that contains the field. The hydrostatic coefficient is too unsure to count as a result, since a small error in the forces would change it by more than a quarter. The least principal strain coefficient for a field along the polar axis is too unsure to count as a result, since a small error in the forces would change it by more than a quarter. The smaller entries of d are as uncertain, though the largest is firm.", "Those oversensitive figures came out as follows: the hydrostatic coefficient 1.4 pC/N and the least principal strain coefficient −2.6 pC/N.", "The lowest vibration at Γ, at 24 cm⁻¹, is too near zero to tell whether the crystal would distort.", "A comparison in PBEsol, with a U of 3.32 eV on Co, on the crystal relaxed again, gave no result. One of its runs stopped before its end. That relaxation, and any run in PBEsol with phonons or Berry phases, count in this record's times, but not in its values.", "The remaining notes are on the crystal's structure and ground state.", "The crystal's structure is within 0.1 Å of space group R32.", "The crystal's relaxation began in space group R32 with 20 atoms in the primitive cell, and didn't keep that symmetry.", "The magnetic order is undecided, since the lowest states are too close to rank with confidence.", "The gap depends on the order: in r²SCAN+U and on the same k-points, another state, with opposed spins and no net moment, has a gap that is 0.12 eV wider."]}, "run_times": {"this_property": ["r²SCAN+U finite-difference Γ-point phonons with their ground state (20 atoms, 48 k-points, spin-polarised): 2.4 h on 16 vCPUs (Intel Xeon).", "r²SCAN+U single point with Berry-phase polarisation, 134 runs (20 atoms, 4×4×4 k-mesh, spin-polarised): 10 to 69 s each on 16 vCPUs, summing to 62 min.", "HSE06 single point (20 atoms, 18 k-points, spin-polarised): 8.9 min on 16 vCPUs (Intel Xeon).", "HSE06 DFPT permittivity and Born charges with their ground state (20 atoms, 18 k-points, further k-points of its own for the field's response, spin-polarised): 13 min on 16 vCPUs (Intel Xeon).", "PBEsol+U single point, 4 runs (20 atoms, spin-polarised): from 13 s (3×3×3 k-mesh, light settings) to 38 s (48 k-points) on 4 vCPUs (AMD EPYC), summing to 98 s.", "PBEsol+U search for the lowest filling of the orbitals, 2 runs (20 atoms, 18 k-points, spin-polarised, light settings): 21 s to 2.1 min each on 4 vCPUs (AMD EPYC).", "PBEsol+U relaxation, 2 runs (20 atoms, spin-polarised): 36 s (48 k-points, 9 steps) and 48 s (210 k-points, 2 steps) on 16 vCPUs (AMD EPYC).", "PBEsol+U single point with band energies, 3 runs (20 atoms, 210 k-points, spin-polarised): from 35 s (bands at 30 k-points) to 60 s (bands at 181 k-points) on 16 vCPUs (AMD EPYC), summing to 2.3 min.", "PBEsol+U DFPT Γ-point phonons, permittivity and Born charges with their ground state, unfinished (20 atoms, 96 k-points, spin-polarised): 1.8 h on 16 vCPUs (Intel Xeon).", "Together these used 90 vCPU-hours."]}}